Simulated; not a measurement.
{"formula": "La2MgCoSb", "space_group": "P4/mmm", "property": "orbital make-up of the electronic states", "method": {"name": "r²SCAN+rVV10, with Löwdin's projections of the states", "program": "our DFT code", "known_error": "In our tests on 61 crystals, our DFT code and VASP agreed within 0.05 eV on a centre and 1 point on a share nine times in ten, but another choice of orbitals often changes a share by 10 to 60% of itself, and typically moves a centre by 0.1 eV, or by 0.3 for an early metal's d and 0.7 for a metal's p."}, "notes": ["Our DFT code projects the states on free atoms' orbitals, made orthogonal by Löwdin's method, and our own script averages over energy, so counts and shares are approximate.", "A shell's centre is the mean energy of the middle 80% of its filled states, over all its element's atoms, and its marks are the means around their 10% and 90% points. Its count includes its share of the bonds, so a formally empty shell has one too.", "Energies are from the Fermi level, and states are counted down to −12 eV, or −17 for La 5d, Sb 5s and Sb 5p. A shell may have gaps between its marks, so its centre is a mean and needn't be a level. Weight in a distant band can pull a mark far out, and the centre too.", "Densities of states are of both spins, and are converged to about 5%, except beside narrow peaks and in dips. Those at the Fermi level are averaged over about 0.1 eV, so beside a steep edge they take in its tail.", "The rest of the states lies in shells that aren't named, such as most elements' outer s, or in no orbital, as between the atoms. Most metals' empty p shells aren't projected on, so their neighbours' counts and shares take in part of that weight.", "The d shell of La is wide enough to take in part of the neighbours' states, so its weight in the filled states and at the Fermi level can be too high.", "The f shell of La is empty in the free atom, so its count is mixed in from other states, and its weight in the filled states and at the Fermi level depends much on the projection.", "These states are calculated without spin–orbit coupling, which would split Sb 5p.", "The remaining notes are on the crystal's structure and ground state.", "r²SCAN puts the magnetic metals Cr, Fe and Co too low in energy beside many of their compounds, so one that has been made can seem unstable, most of all where that element is among its competing phases."], "structure": {"cell": {"a": 5.133, "c": 4.942}, "sites": [["La", "2e", 0, 0.5, 0.5], ["Mg", "1a", 0, 0, 0], ["Co", "1b", 0, 0, 0.5], ["Sb", "1c", 0.5, 0.5, 0]], "relaxed_in": "r²SCAN+rVV10", "starting_structure": "a calculated one from the Alexandria database"}, "values": {"filled_shells": {"La 5d": {"electrons_per_atom": 2.4, "centre_eV": -2.21, "lower_mark_eV": -4.7, "upper_mark_eV": -0.5}, "La 4f": {"electrons_per_atom": 0.3, "centre_eV": -1.3, "lower_mark_eV": -2.5, "upper_mark_eV": -0.3}, "Co 3d": {"electrons_per_atom": 8.0, "centre_eV": -1.83, "lower_mark_eV": -2.6, "upper_mark_eV": -1.1}, "Sb 5s": {"electrons_per_atom": 1.6, "centre_eV": -8.93, "lower_mark_eV": -9.1, "upper_mark_eV": -8.1}, "Sb 5p": {"electrons_per_atom": 4.0, "centre_eV": -2.12, "lower_mark_eV": -3.5, "upper_mark_eV": -0.9}}, "states_at_the_fermi_level_per_eV_per_atom": 0.42, "mean_states_per_eV_per_atom_in_ranges_from_the_fermi_level": {"−1.5 to 0 eV": 0.8, "−0.3 to 0 eV": 0.47, "0 to 0.3 eV": 0.38, "0 to 1.5 eV": 0.55}, "shares_at_the_fermi_level_percent": {"La 5d": 45, "Sb 5p": 15, "La 4f": 9, "Co 3d": 9, "Sb 5s": 1, "the rest": 22}, "states_at_the_fermi_level_per_eV_per_atom_of_its_element": {"La 5d": 0.47, "La 4f": 0.098, "Co 3d": 0.18, "Sb 5s": 0.014, "Sb 5p": 0.31}}, "ground_state": {"method": "r²SCAN+rVV10", "program": "our DFT code", "energy_above_hull_meV_per_atom": 143, "magnetic_order": "none"}, "notes_on_the_results": {"notes": ["Within 1.5 eV of the Fermi level the density of states, per eV and atom and averaged over about 0.1 eV, is highest (1.80) at −1.40 eV. It stays above half of that from −2.88 to −1.07 eV, which reaches beyond those 1.5 eV. Within 1.5 eV of the Fermi level it is lowest (0.35) at −0.90 eV."]}, "run_times": {"this_property": ["Our DFT code, r²SCAN+rVV10 single point with density of states (5 atoms, 7×7×7 k-mesh, 13×13×13 k-mesh for the density of states): 36 s on 4 vCPUs (AMD EPYC)."]}}